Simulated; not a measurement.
{"property": "how strain changes a hop's barrier", "host": "C54 TiSi2", "formula": "TiSi2", "defect": "Sn on a site of Ti paired with a vacancy of Ti", "symbol": "Sn_Ti–v_Ti", "method": "Plane-wave PAW DFT, in a supercell of 96 sites with 4×4×4 k-points, Methfessel–Paxton smearing of 0.2 eV and the defect's own symmetry, at 0 K and without vibrations, dispersion or spin–orbit coupling. The starts are the lowest form and the highest saddle of the lowest path for long-range travel that a search with elastic bands had found in r²SCAN, without strain and with an older build. That path keeps the vacancy within 4.9 Å of the guest. PBEsol relaxed the atoms to 0.005 eV/Å without strain, and to 0.01 at each strain of the series. The saddle, to twice those forces, came from a minimum-mode search on 2×2×2 k-points that tested its curvature and order once but not its ends, and was mostly followed by relaxations across that mode and our own Newton steps along it. r²SCAN and RPBE each moved the atoms again, without strain. Each method has its own lattice and elastic constants, and its cutoff's middle is 390 eV in PBEsol, 450 eV in r²SCAN and 390 eV in RPBE. Each relaxed cell was searched for lower electronic states of that symmetry. A strained one starts from the unstrained structure and magnetic order, so another form may come lower under strain. Dipoles come from the stress less the perfect supercell's, averaged over the defect's own symmetry.", "known_error": "This kind missed its check against measurements. The main methods missed five measured migration volumes, all small and four of them in metals, by 93% of their mean size on average, and one in its sign. PBEsol came within 15% on average of ten activation volumes of diffusion in Cu, Ag, Au and Al, but those are mostly the vacancy's formation. Five interstitials' anisotropies at rest in bcc metals came within 4% on average, though four were measured only as one range. No compound or saddle's anisotropy was checked. The k-mesh suits the barrier and the migration volume, in which its error mostly cancels, but is coarse for each state's own relaxation volume and dipole. ", "definitions": "Strain and stress are positive in tension. The conventional cell's a lies along x and its b in the plane of x and y, and tensors are listed as xx, yy, zz, yz, xz and xy. The elastic dipole is minus the formation energy's slope in the strain, with the atoms' chemical potentials fixed. The relaxation volume is that energy's slope in the pressure, where 1 Å³ is 6.24 meV/GPa. It's the crystal's change of volume at a fixed number of sites. An atom's listed neighbours are only its nearest, and may leave out bonds that are over about a tenth longer. So these volumes and the series leave out the new site that a vacancy's atom may take elsewhere, which its formation volume and enthalpy would include. The barrier is the saddle's energy over the lowest form's, which needn't lie beside it, and leaves out the defect's formation. The migration dipole is the saddle's less the mean over the lowest form's orientations, and a positive migration volume means that pressure raises the barrier. Under biaxial strain the crystal is a film on the named plane with a free face, and under uniaxial stress a bar along the named direction with free sides, both by linear elasticity.", "notes": ["In this host the slopes under biaxial strain or uniaxial stress may depend on the k-mesh. In three of eight repeats on a finer k-mesh in non-cubic metals, a single defect's slope under biaxial strain or uniaxial stress moved by 12 to 17%, while its volume held.", "Another form lay within 0.15 eV of the lowest, and could fall below it under strain.", "The series changes the barrier by more than the margin at which the search met another path's top. No such rival was strained, so at the larger strains this needn't be the barrier to travel.", "Without strain, one such path runs only along one line, or any equivalent one, and the search found none as low that spreads further."], "host_crystal": {"space_group": "Fddd", "a_b_c_Å": {"PBEsol": [4.761, 8.179, 8.499], "r²SCAN": [4.779, 8.228, 8.52], "RPBE": [4.836, 8.321, 8.611]}, "volume_per_atom_Å3": {"PBEsol": 13.79, "r²SCAN": 13.96, "RPBE": 14.44}, "bulk_modulus_GPa": {"PBEsol": 151, "r²SCAN": 147, "RPBE": 133}, "elastic_constants_in_PBEsol_GPa": {"C11": 336, "C12": 31, "C13": 87, "C22": 338, "C23": 27, "C33": 428, "C44": 76, "C55": 111, "C66": 124}}, "lowest_form": {"structure_in_PBEsol": {"point_group_within_0.04_Å": "1", "in_words": "One Sn has 4 Si at 2.71 to 2.74 Å and 6 Si at 2.90 to 2.97 Å, and lies on a site of Ti, which in the perfect crystal has 10 neighbours at a mean 2.66 Å. A site of Ti, which in the perfect crystal has 10 neighbours at a mean 2.66 Å, is empty, with 4 Si at 2.39 to 2.54 Å, 5 Si at 2.72 to 2.79 Å and 1 Si at 2.97 Å from its middle.", "nearest_atoms_Å": ["Sn 0.58 1.02 1.05", "Si -1.68 -1.66 -3.07", "Si -1.87 -0.53 0.94", "Si 0.51 -0.38 -3.12", "Si 0.53 -1.93 1.04", "Si 1.92 0.21 -1.17", "Si 1.85 1.83 3.31", "Si -2.95 -2.37 -1.03", "Si 1.79 -2.35 -1.07", "Si -0.67 1.95 -1.21", "Si -2.95 0.35 -1.09", "Si -0.65 0.19 3.34", "Si -0.58 -3.77 -1.07", "Si -1.93 2.49 1.13", "Si 3.13 2.48 1.03", "Si 3.17 -0.43 1.14", "Si 0.61 3.99 1.08"]}, "Bader_charges_and_volumes_in_PBEsol": "Sn +0.16 e and 19.1 Å³; the perfect host's Si -0.54 e and 15.6 Å³; the perfect host's Ti +1.08 e and 10.2 Å³", "elastic_dipole_eV": {"PBEsol": [1.1, 8.2, 13.2, 0.7, -1.4, -0.3], "r²SCAN": [0.9, 10.2, 13.2, 0.7, -1.2, -0.3], "RPBE": [1.6, 9.1, 13.0, 0.4, -1.3, -0.4]}, "relaxation_volume_Å3": {"PBEsol": 7.5, "r²SCAN": 8.5, "RPBE": 9.0}}, "saddle": {"structure_in_PBEsol": {"point_group_within_0.04_Å": "1", "in_words": "One Sn has 9 Si at 2.67 to 2.98 Å, and lies 0.17 Å from a site of Ti, which in the perfect crystal has 10 neighbours at a mean 2.66 Å. One Si has 2 Si at 2.28 to 2.30 Å, 4 Ti at 2.34 to 2.51 Å and 1 Si at 2.53 Å, and lies 0.91 Å from a site of Si, which in the perfect crystal has 10 neighbours at a mean 2.65 Å. One Ti lies between the sites, with 2 Si at 2.34 Å and 1 Si at 2.54 Å. A site of Ti, which in the perfect crystal has 10 neighbours at a mean 2.66 Å, is empty, with 3 Si at 2.38 to 2.53 Å, 5 Si at 2.72 to 2.84 Å and 2 Si at 3.09 to 3.20 Å from its middle. A site of Ti, which in the perfect crystal has 10 neighbours at a mean 2.66 Å, is empty, with 1 Si at 2.11 Å, 2 Si at 2.33 to 2.39 Å, 6 Si at 2.65 to 2.83 Å and 1 Si at 3.56 Å from its middle. The host's other largest moves are Si by 0.47 Å, Si by 0.40 Å, Si by 0.33 Å and Si by 0.33 Å.", "nearest_atoms_Å": ["Sn 1.56 1.47 2.80", "Si -0.69 -2.10 -1.78", "Ti -0.65 -0.15 -0.49", "Si 0.23 2.17 0.41", "Si -0.66 -4.32 -1.23", "Si 0.65 -1.88 -3.63", "Si 0.40 0.76 -3.27", "Si -2.12 1.04 0.88", "Si -0.86 -0.08 2.69", "Si -1.78 2.09 -3.35", "Ti 1.68 -2.72 -1.38", "Si 1.61 -1.46 2.85", "Ti -1.87 -0.67 -3.45", "Ti -3.09 -2.67 -1.32", "Si -1.94 -3.44 -3.52", "Si 1.75 0.01 -1.29", "Si -1.95 -2.03 0.84", "Si -3.13 0.08 -1.38", "Si 3.03 0.62 0.73", "Si 2.86 -1.95 0.77"]}, "Bader_charges_and_volumes_in_PBEsol": "Sn +0.17 e and 19.1 Å³; Si -0.64 e and 15.0 Å³; Ti +1.05 e and 11.8 Å³", "elastic_dipole_eV": {"PBEsol": [9.8, 17.0, 19.9, 2.9, -8.3, -0.5], "r²SCAN": [10.5, 18.8, 20.8, 1.2, -7.8, 0.2], "RPBE": [10.5, 17.4, 19.8, 2.0, -7.6, -0.4]}, "relaxation_volume_Å3": {"PBEsol": 16.2, "r²SCAN": 17.9, "RPBE": 18.8}}, "hop": {"largest_moves_between_its_ends": "Ti by (1.2, -2.1, 2.2) Å", "barrier_eV": {"PBEsol": 4.11, "r²SCAN": 4.08, "RPBE": 3.8}, "migration_dipole_eV": {"PBEsol": [8.7, 8.8, 6.7, 2.9, -8.3, -0.5], "r²SCAN": [9.6, 8.5, 7.6, 1.2, -7.8, 0.2], "RPBE": [8.9, 8.3, 6.9, 2.0, -7.6, -0.4]}, "migration_volume_Å3": {"PBEsol": 8.7, "r²SCAN": 9.5, "RPBE": 9.8}, "slopes_of_the_barrier": {"meV_per_%_of_biaxial_strain": {"(0 0 1)": {"PBEsol": -158, "r²SCAN": -162, "RPBE": -154}}, "meV_per_%_of_strain_under_uniaxial_stress": {"[1 0 0]": {"PBEsol": -67, "r²SCAN": -77, "RPBE": -70}}}, "classical_rates_with_an_assumed_prefactor_of_1e13_per_s": {"at_400_°C": {"log10_of_hops_per_s": {"PBEsol": -17.8, "r²SCAN": -17.5, "RPBE": -15.5}, "factor_at_1_GPa_of_pressure": {"PBEsol": 0.39, "r²SCAN": 0.36, "RPBE": 0.35}, "range_of_the_methods_in_decades": 2.3}}}, "agreement_of_the_methods": "Each of the defect's volumes and slopes has 3 methods. Of the 5 that aren't close to zero, they agree on every sign, and their range is a median 13% of the largest size.", "series_in_PBEsol": {"hydrostatic_pressure": {"volume_change_%": [-1.5, 0.0, 1.5], "pressure_GPa": [2.35, 0.0, -2.19], "lowest_form": {"mean_distance_from_Sn_to_its_10_nearest_Si_Å": [2.835, 2.854, 2.874], "mean_distance_from_an_empty_site_of_Ti_to_its_neighbours_Å": [2.629, 2.647, 2.666]}, "saddle": {"mean_distance_from_Sn_to_its_9_nearest_Si_Å": [2.824, 2.844, 2.864], "mean_distance_from_an_empty_site_of_Ti_to_its_neighbours_less_any_that_has_left_its_site_Å": [2.711, 2.728, 2.744]}, "barrier_eV": [4.231, 4.108, 3.985]}, "biaxial_strain_on_(0 0 1)": {"strain_%": [-2.0, -1.0, 0.0, 1.0, 2.0], "stress_GPa": [-7.89, -3.73, 0.0, 3.33, 6.28], "volume_change_per_unit_strain": 1.73, "lowest_form": {"mean_distance_from_Sn_to_its_10_nearest_Si_Å": [2.805, 2.829, 2.854, 2.881, 2.909], "mean_distance_from_an_empty_site_of_Ti_to_its_neighbours_Å": [2.6, 2.624, 2.647, 2.671, 2.695]}, "saddle": {"mean_distance_from_Sn_to_its_9_nearest_Si_Å": [2.798, 2.82, 2.844, 2.869, 2.897], "mean_distance_from_an_empty_site_of_Ti_to_its_neighbours_less_any_that_has_left_its_site_Å": [2.688, 2.708, 2.728, 2.748, 2.769]}, "barrier_eV": [4.369, 4.253, 4.108, 3.939, 3.75]}, "uniaxial_stress_along_[1 0 0]": {"strain_%": [-1.0, 0.0, 1.0], "stress_GPa": [-3.27, 0.0, 3.06], "volume_change_per_unit_strain": 0.73, "lowest_form": {"mean_distance_from_Sn_to_its_10_nearest_Si_Å": [2.843, 2.854, 2.865], "mean_distance_from_an_empty_site_of_Ti_to_its_neighbours_Å": [2.637, 2.647, 2.657]}, "saddle": {"mean_distance_from_Sn_to_its_9_nearest_Si_Å": [2.836, 2.844, 2.852], "mean_distance_from_an_empty_site_of_Ti_to_its_neighbours_less_any_that_has_left_its_site_Å": [2.717, 2.728, 2.738]}, "barrier_eV": [4.166, 4.108, 4.031]}}, "run_times": ["PBEsol relaxation and search for lower states of the perfect supercell, in the DFT code (96 atoms): 91 s on 32 vCPUs (AMD EPYC).", "PBEsol relaxation and search for lower states, in the DFT code (95 atoms): 258 s on 32 vCPUs (Intel Xeon).", "PBEsol relaxations and searches for lower states under strain of the perfect supercell, in the DFT code, 3 runs (96 atoms): 197 to 378 s each on 32 vCPUs (AMD EPYC).", "PBEsol relaxations and searches for lower states under strain, in the DFT code, 3 runs (95 atoms): 575 to 804 s each on 32 vCPUs (AMD EPYC, Intel Xeon).", "PBEsol saddle search, in the DFT code (95 atoms): 186 s on 32 vCPUs (Intel Xeon).", "PBEsol saddle search and search for lower states, in the DFT code (95 atoms): 261 s on 32 vCPUs (Intel Xeon).", "PBEsol saddle searches and searches for lower states under strain, in the DFT code, 3 runs (95 atoms): 459 to 1,079 s each on 32 vCPUs (Intel Xeon).", "r²SCAN relaxation and search for lower states of the perfect supercell, in the DFT code (96 atoms): 160 s on 32 vCPUs (AMD EPYC).", "r²SCAN relaxation and search for lower states, in the DFT code (95 atoms): 295 s on 32 vCPUs (AMD EPYC).", "r²SCAN saddle search and search for lower states, in the DFT code (95 atoms): 403 s on 32 vCPUs (AMD EPYC).", "RPBE relaxation and search for lower states of the perfect supercell, in the DFT code (96 atoms): 89 s on 32 vCPUs (AMD EPYC).", "RPBE relaxation and search for lower states, in the DFT code (95 atoms): 242 s on 32 vCPUs (Intel Xeon).", "RPBE saddle search and search for lower states, in the DFT code (95 atoms): 363 s on 32 vCPUs (Intel Xeon)."]}